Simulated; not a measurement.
{"formula": "Y2RuIn3", "space_group": "P6_3/mmc", "property": "plasma frequency and Fermi velocity", "method": {"name": "r²SCAN", "program": "The DFT code and BoltzTraP2 26.3.1", "known_error": "In our tests on 28 metals, its plasma frequencies missed the measured ones by 13% in the median and were mostly too high, most of all in the magnets Fe and FeSn, at 1.7 and 2.6 times the measured."}, "notes": ["BoltzTraP2 interpolated the bands from 416 irreducible k-points. The sums over the Fermi surface are at 300 K, without spin–orbit coupling. The plasma frequency is Drude's, unscreened. All electrons are taken to have one mean free path λ, which isn't calculated. Correlations that make electrons heavier are left out."], "values": {"plasma_frequency_eV": 2.14, "rms_fermi_velocity_1e5_m_per_s": 2.74, "resistivity_times_mean_free_path_1e-16_ohm_m2": 30.9, "lowest_plasma_frequency_eV": 2.06, "highest_plasma_frequency_eV": 2.19, "resistivity_times_mean_free_path_along_best_axis_1e-16_ohm_m2": 30.3, "resistivity_times_mean_free_path_along_worst_axis_1e-16_ohm_m2": 32.0}, "structure": {"cell": {"a": 5.823, "c": 9.178}, "sites": [["Y", "4f", "1/3", "2/3", 0.0527], ["Ru", "2a", 0, 0, 0], ["In", "6h", 0.8349, 0.6698, 0.25]], "relaxed_in": "r²SCAN", "starting_structure": "a calculated one from the Alexandria database"}, "ground_state": {"method": "r²SCAN", "program": "dft", "energy_above_hull_meV_per_atom": 52, "magnetic_order": "none"}, "notes_on_the_results": {"notes": ["The plasma frequency is 2.19 eV in the ab plane and 2.06 along c, with a root mean square of 2.14. On their own k-mesh, these sums have 0.53 states per eV and atom at the Fermi level.", "The resistivity times λ is 30.3 × 10⁻¹⁶ Ω m² in the ab plane and 32.0 along c, with a harmonic mean of 30.9."]}, "run_times": {"this_property": ["r²SCAN single point with band energies (12 atoms, 245 k-points, bands at 30 k-points): 13 s on 4 vCPUs (AMD EPYC).", "r²SCAN single point with band energies, 6 runs (12 atoms, 245 k-points): from 9 s (bands at 64 k-points) to 28 s (bands at 320 k-points) on 16 vCPUs (AMD EPYC), summing to 2.0 min.", "BoltzTraP2, band interpolation and Boltzmann transport, 4 runs (12 atoms, 6 bands): from 2 s (30 irreducible k-points) to 4 s (416 irreducible k-points) on 4 vCPUs (AMD EPYC), summing to 11 s.", "Together these used 34 vCPU-minutes."]}}